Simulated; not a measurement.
{"fragment": "CH3NC(CH3)NCH", "formula": "C4H7N2", "face": "CoSi₂(110)", "about": "Part of a network of reactions for the thermal atomic layer deposition of CoSi2 on itself. The slab was cut from the crystal at rev-vdW-DF2's lattice (a = 5.349 Å), and is 7.6 Å thick, with its lowest 60% of atoms held and Co and Si outermost. In rev-vdW-DF2 its surface energy is 16% above that of the lowest face that was tried, (111), at chemical potentials midway between those of the film's equilibria with its two neighbouring solids. In rev-vdW-DF2's tests of this slab with Cl, CO and an adatom, a finer k-mesh than the energies' moved an energy of adsorption by up to 0.03 eV (1.8%), a wider cell (where the site was the same) by 0.02 eV (1.3%), and more held layers by 0.03 eV (1.8%), where the percentages are of those energies' mean size.", "method": "Plane-wave PAW DFT. rev-vdW-DF2 made the structures and vibrations, from starts that learned potentials proposed, and r²SCAN+rVV10, optB88-vdW and RPBE are single points on those structures. optB88-vdW is close kin to rev-vdW-DF2, so their agreement shows little, and RPBE has no dispersion, so it binds large fragments too weakly. A star marks what is adsorbed. Each fragment is alone in its cell on a clean face, where a film that grows is crowded and rough. Energies are electronic, with no zero-point energy unless they say so. The slab is Co30Si60, with its lowest 54 atoms held, in a cell of 1.21 nm² by 25 Å, with a dipole correction. Its k-mesh is 2×2 shifted for structures and 3×3 shifted for energies, which are extrapolated from a Gaussian smearing of 0.2 eV. Each energy had a search for lower electronic states. rev-vdW-DF2's also tested for a magnet, and the other methods have spin only where it found one. Free molecules and solids were relaxed in rev-vdW-DF2 too, in cells and meshes of their own, and each method has one cutoff for them and the slab. Atoms count as bonded within 1.22 times the sum of their covalent radii plus 0.1 Å, and hollows of different stacking aren't told apart. Wavenumbers are with the slab held still, so by the reduced mass the stretch of a bond to one of its atoms is too low, by up to about half where that atom is much the lighter.", "search": "The learned potential PET-MAD relaxed 112 starts, which were made by docking it at random sites. It then tried 96 changes to the lowest. Another learned potential relaxed 144 more starts. DFT relaxed 5 of the proposed structures.", "known_errors": ["Against 9 binding energies of H, O and small molecules on Ru, Rh and Ir, derived from measurements, the mean absolute error was 0.33 eV (29% of the mean size) in rev-vdW-DF2, 0.49 (43%) in r²SCAN+rVV10, 0.33 (29%) in optB88-vdW and 0.29 (25%) in RPBE. In rev-vdW-DF2, all of them were too strong. RPBE's error is mostly that of NH₃ and two alkanes, which it binds too weakly or not at all. In rev-vdW-DF2, 7 differences between them of over 0.2 eV (0.61 on average) were 25% off, and 100% had the right sign. So rev-vdW-DF2 missed our pass mark (0.2 eV and 25%, with differences under 50% off and 85% right in sign). Trends between faces are barely tested. No measured case had a halogen, a precursor or a large ligand, or was on Mo or a compound.", "A random 75 early fragments were searched again, about three times as hard and from another seed. In rev-vdW-DF2 that found a state over 0.1 eV lower (3% of a mean formation energy) in 6 of them, by at most 0.8 eV. The larger ones among them had had about 50 to 65 starts on PET-MAD, where later ones have 112."], "first_starts_that_became_something_else_on_PET-MAD": {"CH3CNCH3* + HCN*": 1}, "formation_energy_eV": {"reaction": "4 CH4(g) + 2 NH3(g) → CH3NC(CH3)NCH* + 7.5 H2(g)", "rev-vdW-DF2": 3.54, "r²SCAN+rVV10": 4.05, "optB88-vdW": 3.37, "RPBE": 5.57, "range": "2.20 eV, 53% of their mean size (0.68 eV without RPBE)", "signs": "agree"}, "in_rev-vdW-DF2": {"bonded": "C to 2 Si; N to 1 Co; N to 1 Si", "bonds_to_the_slab_Å": {"C1–Si(s)": [1.89, 2.0], "N3–Co(s)": [2.0], "N9–Si(s)": [1.83]}, "own_bonds_Å": {"C1–N3": 1.46, "N3–C4": 1.33, "C4–C5": 1.5, "C4–N9": 1.35, "N9–C10": 1.46}, "bader_charge_e": -1.85, "bader_charges_e": {"C1": -0.86, "N3": -1.11, "C4": 0.98, "C5": 0.02, "N9": -1.42, "C10": 0.33}, "work_function_eV": {"clean": 5.09, "with_it": 4.16}, "d_band_centre_of_the_bonded_atoms_when_clean_eV": -1.17, "largest_move_of_a_slab_atom_Å": 0.42, "poses_and_their_eV_above_it_on_the_structures_mesh": [["C to 2 Si; N to 1 Co; N to 1 Si", 0.0], ["C to 1 Si; N to 1 Si; N to 1 Co", 0.07], ["C to 1 Si; N to 1 Si; N to 1 Co", 0.08], ["C to 1 Co and 1 Si; N to 1 Si (×2)", 0.2]], "structure_Å": "C1 0.00 0.00 1.30; H2 0.23 -0.48 2.27; N3 -0.97 1.09 1.35; C4 -0.77 2.18 2.07; C5 0.24 2.23 3.18; H6 -0.23 1.94 4.13; H7 0.66 3.24 3.30; H8 1.06 1.54 2.98; N9 -1.53 3.26 1.77; C10 -1.60 4.40 2.67; H11 -2.48 5.01 2.41; H12 -0.71 5.05 2.58; H13 -1.71 4.07 3.72; Si(s) -0.84 -0.92 -0.12; Si(s) 1.56 0.32 0.10; Co(s) -2.45 0.86 0.02; Si(s) -2.23 3.21 0.08"}, "run_times": ["a search for a fragment's poses with the learned potential PET-MAD (103 atoms): 821 s on 16 vCPUs (Intel Xeon).", "relaxations with a learned potential, and not DFT (103 atoms): 36 s on one shared H100.", "rev-vdW-DF2 relaxation of a slab, 6 runs (90 to 103 atoms): 25 to 944 s each on 16 vCPUs (AMD EPYC, Intel Xeon).", "rev-vdW-DF2 single point on a slab, with a search for lower electronic states, 4 runs (90 to 103 atoms): 59 to 741 s each on 16 vCPUs (AMD EPYC, Intel Xeon).", "r²SCAN+rVV10 single point on a slab, with a search for lower electronic states, 2 runs (90 to 103 atoms): 132 to 151 s each on 16 vCPUs (AMD EPYC).", "optB88-vdW single point on a slab, with a search for lower electronic states, 2 runs (90 to 103 atoms): 56 to 154 s each on 16 vCPUs (AMD EPYC, Intel Xeon).", "RPBE single point on a slab, with a search for lower electronic states, 2 runs (90 to 103 atoms): 38 to 48 s each on 16 vCPUs (AMD EPYC, Intel Xeon).", "rev-vdW-DF2 force constants of an adsorbate by finite differences in the DFT code, 3 runs (103 atoms): 348 to 932 s each on 16 vCPUs (AMD EPYC, Intel Xeon)."]}